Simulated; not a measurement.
{"formula": "PtCu5Au6", "space_group": "Immm", "property": "Bader charges", "method": {"name": "r²SCAN, with Bader's analysis of the density", "program": "our DFT code", "known_error": "In our tests on over 100 crystals, our DFT code's and VASP's mean charges of an element differed by 0.01 e in the median, and by about 0.3 e at most, in perchlorates, where our DFT code's match a calculation with all the electrons."}, "notes": ["A Bader charge is not an oxidation state: in a salt it's usually smaller, and in an alloy it also counts how the atoms share the space.", "Our own script averages the atoms' charges, and gives any maximum of the density on a bond between two like atoms of a non-metal or metalloid to those atoms.", "Electrons between the atoms, as in an electride, count as an atom's unless the density has a maximum there.", "The values leave out spin–orbit coupling."], "structure": {"cell": {"a": 4.061, "b": 7.302, "c": 12.037}, "sites": [["Pt", "2a", 0, 0, 0], ["Cu", "2d", 0.5, 0, 0.5], ["Cu", "4i", 0, 0, 0.3269], ["Cu", "4j", 0.5, 0, 0.159], ["Au", "4h", 0, 0.2325, 0.5], ["Au", "8l", 0, 0.2616, 0.1693]], "relaxed_in": "r²SCAN", "starting_structure": "a calculated one from the Alexandria database"}, "values": {"mean_charges_e": {"Pt": -0.28, "Cu": 0.39, "Au": -0.27}, "mean_basin_volumes_Å3": {"Pt": 17.4, "Cu": 10.9, "Au": 17.7}}, "ground_state": {"method": "r²SCAN", "program": "our DFT code", "energy_above_hull_meV_per_atom": 28, "magnetic_order": "none"}, "run_times": {"this_property": ["Our DFT code, r²SCAN single point with Bader charges (12 atoms, 540 k-points): 20 s on 16 vCPUs (Intel Xeon)."]}}